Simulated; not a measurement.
{"material": "amorphous Si₃N₄", "defect": "Mn in place of Si", "method": "These results are calculated by density functional theory, in the hybrid HSE06 unless a key names another functional. The film is modelled by 6 periodic cells, with no surface, which were chosen from 32 for a low energy, a wide gap and few dangling bonds. First learned NEP potentials quenched them from the melt at about 20 K/ps and a chosen density, with springs against gas molecules, and the learned PET-MAD-S 1.6 annealed those. r²SCAN then aged each by keeping whichever of over 100 local disturbances lowered it, and r²SCAN+rVV10 relaxed it to zero stress. Plain r²SCAN then relaxed its atoms once more. Each site is a random Si atom of a cell. The film only relaxes about the defect, and isn't melted or annealed with it, so an impurity that was there during growth may be bonded otherwise. Our plane-wave PAW DFT code relaxed each charge at fixed volume and spin, first in r²SCAN (500 eV) from distorted starts and from the neighbouring charges' structures, and then in HSE06 (450 eV) from the best of those, at Γ. Spin–orbit coupling and zero-point motion are left out. Charged cells have Kumagai and Oba's correction, and vertical levels that of Gake et al., both in our own code, with the film's dielectric constants from perturbation theory in r²SCAN, at Γ in one to three of its cells.", "known_error": "In our tests, mostly on vacancies, H and main-group guests in oxides and nitrides, a site's thermodynamic level in HSE06 moved by 0.05 eV in VASP at the same structures (root mean square), by 0.2 in a cell four times as large, and by 0.2 with 60% more starts, which moved a mean of six sites by 0.1. Most hardly moved, and a few by 1 eV or more. Those starts moved HSE06's vertical levels by 0.4 eV, and formation energies in both HSE06 and r²SCAN by 0.2, apart from two sites in Si₃N₄. Where we compared them, HSE06's gaps of such cells lay from about 1.5 eV under measured ones (SiO₂ and AlN) to about 1 over (Nb₂O₅), so whether a level near an edge is in a real film's gap isn't settled.", "check_against_measurements": "We found no measured level of an identified defect in an amorphous nitride. In HSE06, eleven vertical levels in amorphous oxides were 0.9 eV from measured absorption, photoemission and detrapping energies (root mean square), which misses our bar of 0.6, though an absorption also has the attraction that these leave out. The error in a change was 1.2 eV, against 2.1 for predicting none. HSE06's thermodynamic levels in two silicate glasses failed against redox potentials in melts: under 80% of pairs were in order, and changes were worse than predicting none. A melt compensates each charge and these cells don't, and the errors follow the defect's charge, by about 1 eV for each unit.", "definitions": "A level is the Fermi level at which two relaxed charges are equal in energy, whatever barrier lies between them. A vertical level keeps the atoms of its first charge, and has no attraction between electron and hole. Each method's edges are its own highest filled and lowest empty levels of the same cell with nothing added. They can be tail states, and they and the film's own traps can lie on the miscoordinated atoms that a fast quench leaves. U is the level at which a charge gains an electron less that at which it loses one. It is given only at sites where every carrier is on or beside the defect, and the spin on the Mn changes in both steps with no bond between anions made or broken, so its mean needn't be the difference of the mean levels. A carrier counts as spread if under about half of it lies in a sphere of 15 atoms' volume. So small a cell can't hold a shallow, hydrogen-like state. A state with no unpaired electron is spin-restricted. Each method has its own state of each charge, which is the lowest that it found, except that one with a spread carrier has to be 0.7 eV lower to count, and one with a carrier trapped elsewhere 0.5 eV. Charges that weren't tried can be lower, as the film itself can trap further carriers. A bond is any contact within 0.45 Å of the covalent radii's sum that no third atom bridges at over 80°. Formation energies have the Fermi level at the method's own valence edge, and exchange atoms with δ-Mn and Si. They leave out what the glass itself gained, where undoing the defect shows a gain. If the Mn held all the change, its formal valence would be the charge plus 4. An atom's spin or share is that in its Voronoi cell.", "charges_tried": ["+1", "0", "−1", "−2"], "site": "6 of 6", "place_angstrom": [5.49, 0.96, 3.66], "bonds_of_the_Si_that_was_there_in_r2scan": "N at 1.66, N at 1.70, N at 1.73, N at 1.75 Å", "the_host_cells_atoms_by_number_of_bonds_in_r2scan": {"N": {"2": 1, "3": 60, "4": 3}, "Si": {"4": 46, "5": 2}}, "structure_before_relaxing_made_from_the_r2scan_host": {"lattice_angstrom": [[10.866, -0.088, 0.295], [-0.088, 10.494, 0.04], [0.295, 0.04, 10.724]], "positions_angstrom": {"N1": [0.56, 8.47, 8.02], "N2": [6.77, 1.31, 4.65], "N3": [5.46, 4.02, 6.15], "N4": [11.08, 0.32, 6.67], "N5": [6.6, 5.44, 7.87], "N6": [0.58, 2.93, 6.94], "N7": [1.44, 10.17, 0.39], "N8": [7.88, 6.0, 10.3], "N9": [8.5, 2.17, 2.71], "N10": [9.16, 0.1, 4.57], "N11": [7.4, 5.54, 5.11], "N12": [8.8, 4.0, 6.97], "N13": [10.14, 1.67, 0.5], "N14": [2.56, 9.46, 6.2], "N15": [0.53, 8.18, 5.36], "N16": [10.78, 8.97, 2.85], "N17": [2.85, 3.93, 5.92], "N18": [7.27, 5.29, 2.46], "N19": [3.77, 9.6, 8.88], "N20": [6.74, 8.08, 8.52], "N21": [9.9, 2.83, 4.82], "N22": [2.49, 5.02, 10.79], "N23": [3.82, 8.86, 0.98], "N24": [2.73, 0.16, 2.77], "N25": [8.17, 10.1, 2.03], "N26": [4.64, 6.51, 2.17], "N27": [5.17, 9.72, 3.69], "N28": [9.37, 2.07, 8.68], "N29": [5.74, 4.02, 1.01], "N30": [5.74, 1.39, 2.04], "N31": [5.2, 10.49, 7.02], "N32": [3.22, 2.82, 1.86], "N33": [2.08, 2.42, 10.16], "N34": [2.97, 1.57, 7.5], "N35": [4.16, 4.04, 8.75], "N36": [0.48, 3.46, 2.01], "N37": [10.99, 0.88, 2.86], "N38": [0.36, 0.39, 8.91], "N39": [8.87, 3.8, 0.54], "N40": [10.94, 6.4, 10.22], "N41": [3.0, 8.14, 3.52], "N42": [2.31, 6.0, 8.01], "N43": [2.71, 6.46, 5.18], "N44": [4.73, 4.79, 3.91], "N45": [5.19, 7.09, 4.96], "N46": [8.89, 6.88, 6.83], "N47": [2.33, 7.55, 10.11], "N48": [9.02, 7.32, 1.6], "N49": [9.65, 6.61, 4.09], "N50": [7.03, 9.1, 5.88], "N51": [7.68, 1.71, 10.8], "N52": [6.64, 2.66, 8.36], "N53": [9.05, 9.47, 7.54], "N54": [0.88, 6.53, 1.98], "N55": [0.31, 5.39, 5.89], "N56": [9.08, 8.6, 9.98], "N57": [6.46, 8.27, 0.68], "N58": [6.57, 10.36, 9.38], "N59": [4.82, 1.87, 10.21], "N60": [4.96, 6.52, 9.99], "N61": [7.26, 7.85, 3.43], "N62": [4.25, 1.96, 4.33], "N63": [1.7, 2.18, 4.42], "N64": [8.2, 1.24, 6.52], "Si65": [0.89, 9.34, 6.56], "Si66": [2.95, 9.13, 10.43], "Si67": [10.32, 6.74, 5.67], "Si68": [1.88, 3.47, 0.88], "Si69": [6.73, 0.32, 6.06], "Si70": [2.07, 5.41, 6.33], "Si71": [3.76, 9.37, 2.68], "Si72": [5.75, 5.49, 5.22], "Si73": [10.85, 1.45, 8.01], "Si74": [4.27, 3.53, 5.05], "Si75": [6.41, 1.53, 9.67], "Si76": [9.79, 2.87, 1.7], "Si77": [5.62, 3.99, 7.84], "Si78": [1.17, 6.35, 0.41], "Si79": [3.48, 2.45, 9.13], "Si80": [1.11, 10.22, 2.11], "Si81": [9.62, 10.22, 3.07], "Si82": [3.46, 5.54, 9.41], "Si83": [9.39, 6.96, 10.65], "Si84": [1.24, 7.14, 8.8], "Si85": [5.44, 9.52, 8.44], "Si86": [6.53, 6.42, 9.26], "Si87": [8.01, 6.3, 3.68], "Si88": [8.48, 1.75, 4.43], "Si89": [5.54, 5.07, 2.37], "Si90": [2.92, 1.78, 3.28], "Si91": [7.44, 4.7, 0.83], "Si92": [7.69, 8.43, 1.91], "Si93": [6.12, 8.46, 4.52], "Si94": [4.84, 7.47, 0.77], "Si95": [11.19, 2.34, 3.77], "Si96": [7.95, 5.44, 6.74], "Si97": [9.18, 2.37, 10.31], "Si98": [10.43, 7.3, 2.68], "Si99": [4.79, 2.54, 1.08], "Si100": [10.35, 3.78, 6.24], "Si101": [3.87, 6.66, 3.83], "Si102": [8.17, 2.56, 7.61], "Si103": [7.41, 8.99, 9.97], "Si104": [7.93, 8.29, 7.11], "Si105": [7.45, 1.14, 1.7], "Si106": [10.16, 9.35, 8.9], "Si107": [2.25, 8.09, 5.03], "Si108": [3.48, 10.44, 7.3], "Si109": [2.04, 2.47, 6.17], "Si110": [0.99, 1.05, 10.33], "Si111": [9.46, 0.06, 6.2], "Mn112": [5.49, 0.96, 3.66]}}, "gap_in_hse06_ev": 3.91, "gap_in_r2scan_ev": 3.02, "levels": [{"charges": "+1/0", "above_valence_edge_in_hse06_ev": 0.09, "below_conduction_edge_in_hse06_ev": 3.82, "above_valence_edge_in_r2scan_ev": -0.02}, {"charges": "0/−1", "above_valence_edge_in_hse06_ev": 1.27, "below_conduction_edge_in_hse06_ev": 2.65, "above_valence_edge_in_r2scan_ev": 1.09}, {"charges": "−1/−2", "above_valence_edge_in_hse06_ev": 2.35, "below_conduction_edge_in_hse06_ev": 1.57, "above_valence_edge_in_r2scan_ev": 2.0}], "vertical_levels": [{"from_charge": "+1", "to_charge": "0", "above_valence_edge_in_hse06_ev": 0.91, "below_conduction_edge_in_hse06_ev": 3.0}, {"from_charge": "0", "to_charge": "−1", "above_valence_edge_in_hse06_ev": 2.19, "below_conduction_edge_in_hse06_ev": 1.72}, {"from_charge": "−1", "to_charge": "0", "above_valence_edge_in_hse06_ev": 0.42, "below_conduction_edge_in_hse06_ev": 3.49}, {"from_charge": "−1", "to_charge": "−2", "above_valence_edge_in_hse06_ev": 3.34, "below_conduction_edge_in_hse06_ev": 0.57}, {"from_charge": "−2", "to_charge": "−1", "above_valence_edge_in_hse06_ev": 1.39, "below_conduction_edge_in_hse06_ev": 2.52}], "u_by_charge_in_hse06_ev": {"0": 1.17, "−1": 1.08}, "states_in_hse06": [{"charge": "+1", "unpaired_electrons": 2, "carriers": "on or beside the defect", "lowest_of_the_charges_tried_at_fermi_levels": "below 0.09 eV", "formation_energy_in_r2scan_ev": 3.49, "correction_included_in_hse06_ev": 0.27, "bonds_of_the_added_Mn": "N at 1.70, N at 1.72, N at 1.77, N at 1.78 Å", "atoms_with_most_spin": [{"atom": "Mn112", "spin": 1.92}], "other_minima": [{"uncorrected_energy_over_this_in_hse06_ev": -0.24, "unpaired_electrons": 4, "carriers": "some trapped elsewhere in the film"}], "unpaired_electrons_tried_in_either_method": [0, 2, 4], "starts": {"HSE06": 2, "r²SCAN": 17}, "largest_force_ev_per_angstrom": 0.013}, {"charge": "0", "unpaired_electrons": 3, "carriers": "on or beside the defect", "lowest_of_the_charges_tried_at_fermi_levels": "above 0.09 eV and below 1.27 eV", "formation_energy_in_r2scan_ev": 3.47, "bonds_of_the_added_Mn": "N at 1.75, N at 1.78, N at 1.83, N at 1.85 Å", "atoms_with_most_spin": [{"atom": "Mn112", "spin": 2.79}], "other_minima": [{"uncorrected_energy_over_this_in_hse06_ev": 0.56, "unpaired_electrons": 1}], "unpaired_electrons_tried_in_either_method": [1, 3], "starts": {"HSE06": 2, "r²SCAN": 12}, "largest_force_ev_per_angstrom": 0.011, "relaxed_positions_of_atoms_that_moved_over_0.15_angstrom": {"N27": [5.25, 9.54, 3.58]}}, {"charge": "−1", "unpaired_electrons": 4, "carriers": "on or beside the defect", "lowest_of_the_charges_tried_at_fermi_levels": "above 1.27 eV and below 2.35 eV", "formation_energy_in_r2scan_ev": 4.56, "correction_included_in_hse06_ev": 0.13, "bonds_of_the_added_Mn": "N at 1.84, N at 1.86, N at 1.88, N at 1.89 Å", "atoms_with_most_spin": [{"atom": "Mn112", "spin": 3.55}, {"atom": "N2", "spin": 0.11, "from_the_added_atom_angstrom": 1.8, "bonds": "Si at 1.70, Si at 1.74, Mn at 1.84 Å"}], "other_minima": [{"uncorrected_energy_over_this_in_hse06_ev": 0.96, "unpaired_electrons": 2}], "unpaired_electrons_tried_in_either_method": [0, 2, 4], "starts": {"HSE06": 2, "r²SCAN": 18}, "largest_force_ev_per_angstrom": 0.007, "relaxed_positions_of_atoms_that_moved_over_0.15_angstrom": {"N2": [6.81, 1.48, 4.83], "N27": [5.27, 9.55, 3.57], "N30": [5.68, 1.31, 1.85], "N62": [4.22, 2.13, 4.35], "N64": [8.19, 1.11, 6.74]}}, {"charge": "−2", "unpaired_electrons": 5, "carriers": "on or beside the defect", "lowest_of_the_charges_tried_at_fermi_levels": "above 2.35 eV", "formation_energy_in_r2scan_ev": 6.55, "correction_included_in_hse06_ev": 0.66, "bonds_of_the_added_Mn": "N at 1.92, N at 1.96, N at 1.97, N at 1.99 Å", "atoms_with_most_spin": [{"atom": "Mn112", "spin": 4.31}, {"atom": "N2", "spin": 0.12, "from_the_added_atom_angstrom": 1.9, "bonds": "Si at 1.70, Si at 1.72, Mn at 1.92 Å"}, {"atom": "N30", "spin": 0.1, "from_the_added_atom_angstrom": 2.0, "bonds": "Si at 1.69, Si at 1.69, Mn at 1.96 Å"}], "unpaired_electrons_tried_in_either_method": [1, 3, 5], "starts": {"HSE06": 1, "r²SCAN": 16}, "largest_force_ev_per_angstrom": 0.031, "relaxed_positions_of_atoms_that_moved_over_0.15_angstrom": {"N2": [6.88, 1.65, 4.89], "N27": [5.22, 9.47, 3.56], "N28": [9.47, 2.2, 8.66], "N30": [5.74, 1.35, 1.83], "N53": [9.12, 9.34, 7.5], "N62": [4.1, 2.03, 4.55], "N64": [8.16, 1.03, 6.86]}}]}